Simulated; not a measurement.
{"material": "amorphous SiO₂/largely crystalline HfO₂ with an oxide layer of 75% Sr and 25% Tc", "family": "dipole layers between amorphous silica and largely crystalline hafnia", "design": {"dopant": "Tc", "codopant": "Sr", "share": 75}, "added_cations_1e14_per_cm2": {"Sr": 5.44, "Tc": 1.81}, "method": "Learned potentials made this structure. NEP89 quenched the two films, and PET-MAD relaxed them, and then, with every mass set to 25 u, melted the middle of the stack at 5000 K, held it at 3200 K for 4.5 ps, cooled it to 1400 K in 9 ps and then to 100 K, and relaxed it. r²SCAN at 500 eV (PAW, Γ point, dipole correction) then relaxed it for up to 12 steps, towards 0.12 eV/Å. Atoms tagged 0 stayed where the potentials put them, and those tagged 2 moved as one body. The undoped stacks' and crystalline oxides' values were calculated beforehand in the DFT code, with the same PAW files. A threshold shift is the vacuum step of a blank, which is the same stack with a layer of HfO₂, less this stack's. In trials with Tc alone, no chain of bonds joined the silica to the hafnia in 8 of 11 cells. The shift of such a cell is that of two separate faces with the oxide between them, and not of a bonded gate stack.", "check_against_measurements": "This method missed its check: for six elements, differences between mean shifts were 0.32 V off, where 0.25 was allowed and predicting no change gives 0.44. That supports a large change's direction, and not its size. The other quantities are unchecked. Measured with Sr alone, in other stacks: the most negative of five caps of unknown dose (Kirsch et al., Applied Physics Letters, 2008), whose shifts were 0.25 to 0.6 V in size (Sivasubramani et al., VLSI Symposium 2007). No measured shift was compared for Tc.", "limits": "There is no silicon channel, gate metal or fixed charge, and the layer was put at the interface by hand. The potentials have no explicit long-range electrostatics. PET-MAD's energies favour large dipoles more than r²SCAN's do, so it probably exaggerates differences between layers. The slab's free faces can set its gap. The melt's height is fixed by an assumed volume for each oxide, which the added thickness mostly repeats.", "note": "This is one small glass. Its step scatters from glass to glass by 0.6 to 1.2 V, depending on the layer, so only the mean of many is a prediction. A state's shares are as the DFT code divides it among the atoms, and another division would give other shares.", "zero_of_the_shifts": "The blank only adds HfO₂ to HfO₂, which should shift nothing, yet its vacuum step lies 0.26 ± 0.05 V from that of the stack with no layer, for an unknown cause. So the zero of these shifts is unsure by about that much, and those from the blank were mostly more negative than the measured ones.", "threshold_shift_of_all_cells_V": {"mean": -0.883, "standard_error": 0.09, "cells": 110, "mean_from_the_stack_with_no_layer": -0.602}, "r2SCAN": {"vacuum_step_hafnia_less_silica_eV": -0.123, "slab_gap_eV": 1.36, "highest_filled_state_shares": {"Si": 0.0, "O": 0.95, "Hf": 0.04, "Sr": 0.01, "Tc": 0.0}, "lowest_empty_state_shares": {"Si": 0.0, "O": 0.46, "Hf": 0.0, "Sr": 0.02, "Tc": 0.51}, "threshold_shift_V": -1.898, "largest_force_left_eV_per_angstrom": 1.794, "dopants": {"Sr": {"effective_coordination_number": 5.31, "oxygen_bond_angstrom": 2.51, "share_of_its_oxygens_on_Si": 0.38, "share_of_its_oxygens_on_Hf": 0.48}, "Tc": {"effective_coordination_number": 3.95, "oxygen_bond_angstrom": 1.731, "share_of_its_oxygens_on_Si": 0.0, "share_of_its_oxygens_on_Hf": 0.25}}, "Si_O_Si_bridges": 44, "oxygens_on_one_Si": 8, "O_O_bonds": 0}, "structure_from_the_learned_potentials": {"cell_angstrom": [10.5, 10.5, 30.0], "elements": "Si O O Si O O Si O O O O O O O O O O O Si Si O Si O O O O Si Si O O Si O O Si Si O Si O Si Si O O O O Si Si O O O O O O O Si Si O O O Si Si Si O O Si O O O Si O O O Si O Hf Hf O Hf O O O Hf O O Hf O O O O O O Hf Hf Hf O O O O Hf O Hf Hf O O Hf Hf O O Hf O Hf Hf O Hf O Hf O Hf O O O O O Hf O O Hf O O O Hf O O O O O O O O O O O Hf O Hf O O Sr O O Tc Sr O Sr Tc Sr O O O O Sr Sr O O O O", "tags": "110110010111001001101111011001000100010100000111100100100011011010001010111222122112212221121211222211121221122221121111221122121121211221221112111111111111111111111", "positions_angstrom": [[4.287, 0.117, 11.446], [3.356, 6.746, 9.806], [6.627, 9.704, 5.451], [9.678, 0.834, 13.815], [5.802, 6.813, 12.326], [6.718, 4.893, 7.645], [4.509, 2.993, 8.358], [5.888, 2.927, 9.234], [7.6, 8.615, 7.743], [0.111, 0.619, 12.469], [4.838, 9.233, 12.214], [5.395, 1.25, 11.568], [5.556, 5.339, 5.308], [1.045, 4.351, 5.969], [4.118, 9.938, 9.958], [8.348, 3.036, 8.308], [1.243, 9.675, 5.582], [7.382, 4.639, 10.315], [8.802, 5.506, 10.465], [0.204, 8.68, 6.359], [7.443, 8.996, 12.557], [7.969, 8.733, 14.143], [2.768, 0.582, 11.901], [0.844, 7.607, 10.219], [4.457, 6.346, 7.428], [9.18, 9.852, 14.263], [2.025, 6.57, 10.79], [7.862, 9.688, 6.528], [9.864, 2.401, 6.272], [9.828, 4.373, 9.993], [4.021, 10.445, 8.468], [7.293, 3.114, 5.86], [2.915, 6.08, 5.335], [0.816, 3.724, 9.853], [3.371, 5.82, 8.49], [4.822, 3.277, 6.779], [7.117, 3.914, 8.889], [9.123, 9.201, 9.905], [1.555, 5.878, 6.224], [6.149, 8.271, 11.82], [3.652, 4.265, 8.908], [3.831, 10.454, 5.347], [1.917, 5.953, 7.806], [3.85, 1.557, 8.557], [6.113, 4.17, 6.306], [1.26, 0.878, 11.344], [6.625, 8.461, 10.238], [8.963, 5.977, 11.97], [6.738, 8.876, 15.107], [1.891, 1.73, 6.2], [5.171, 9.845, 7.486], [1.662, 4.977, 10.44], [8.015, 0.734, 7.017], [0.844, 2.901, 6.705], [8.82, 5.752, 13.598], [9.223, 9.119, 5.85], [2.683, 10.059, 7.632], [0.941, 3.118, 8.318], [0.254, 8.972, 9.578], [7.934, 8.23, 9.288], [2.395, 0.167, 6.146], [2.367, 6.813, 12.29], [8.65, 7.243, 14.179], [8.362, 2.306, 6.838], [0.95, 10.319, 10.145], [4.749, 7.971, 5.429], [0.517, 7.113, 5.967], [4.431, 6.442, 5.813], [8.552, 6.727, 9.423], [0.293, 8.938, 7.966], [1.065, 2.409, 10.797], [5.069, 9.499, 5.887], [10.438, 7.392, 16.573], [6.363, 1.978, 20.608], [8.869, 0.444, 19.11], [3.648, 9.143, 22.873], [4.766, 7.395, 23.161], [6.131, 0.392, 24.634], [2.223, 7.592, 20.522], [3.647, 5.648, 22.873], [4.763, 0.394, 23.159], [0.005, 5.442, 18.871], [7.512, 0.301, 20.808], [7.429, 9.137, 24.262], [3.648, 2.146, 22.871], [2.603, 2.316, 18.969], [8.899, 5.641, 22.873], [6.175, 2.138, 22.675], [8.573, 0.388, 24.684], [8.581, 0.817, 17.238], [9.277, 3.824, 18.874], [2.18, 9.142, 24.266], [1.116, 5.638, 20.492], [3.324, 3.895, 24.685], [4.773, 9.107, 19.042], [5.241, 3.876, 20.971], [8.573, 3.886, 24.683], [4.763, 3.896, 23.159], [8.578, 7.389, 24.69], [7.426, 2.137, 24.26], [3.794, 0.55, 19.083], [7.459, 9.398, 18.75], [3.449, 0.26, 17.233], [2.178, 2.144, 24.261], [3.796, 7.299, 19.358], [0.882, 3.894, 24.635], [8.9, 9.137, 22.872], [0.84, 9.155, 20.574], [7.973, 2.395, 19.554], [10.017, 7.389, 23.165], [10.013, 3.889, 23.16], [0.929, 9.132, 22.682], [7.428, 5.638, 24.262], [10.272, 0.449, 21.065], [6.354, 9.168, 20.464], [3.33, 7.396, 24.692], [1.168, 2.142, 20.524], [8.986, 3.81, 16.838], [5.173, 2.095, 18.974], [4.98, 0.405, 21.005], [6.176, 9.135, 22.678], [6.136, 7.389, 24.635], [3.806, 3.927, 19.401], [2.196, 0.179, 20.275], [6.132, 3.892, 24.633], [2.178, 5.644, 24.265], [1.862, 8.9, 15.223], [0.925, 2.138, 22.677], [7.836, 5.078, 19.455], [9.03, 3.355, 14.994], [6.176, 5.639, 22.677], [2.394, 6.269, 15.65], [0.926, 5.638, 22.679], [10.295, 3.832, 20.938], [10.479, 2.054, 18.894], [3.324, 0.395, 24.684], [8.898, 2.136, 22.869], [4.92, 7.384, 21.057], [0.886, 7.388, 24.64], [0.882, 0.394, 24.635], [10.355, 9.46, 18.863], [6.422, 5.792, 20.581], [7.426, 7.487, 20.636], [10.014, 0.388, 23.16], [10.048, 4.885, 14.224], [10.284, 7.357, 21.007], [3.862, 7.451, 13.869], [8.417, 1.804, 13.416], [5.119, 5.75, 19.05], [1.601, 7.617, 16.338], [5.766, 4.402, 12.357], [4.33, 4.537, 14.331], [1.076, 0.888, 16.975], [4.104, 3.318, 15.573], [8.936, 7.359, 18.743], [10.394, 1.757, 14.935], [7.624, 4.657, 13.916], [2.652, 5.576, 19.056], [5.415, 2.224, 15.468], [7.705, 0.692, 11.332], [6.349, 10.475, 16.819], [2.642, 2.505, 15.317], [2.377, 3.893, 20.878], [2.448, 8.075, 17.78], [4.059, 4.017, 17.133]]}, "structure_after_r2SCAN": {"cell_angstrom": [10.5, 10.5, 30.0], "elements": "Si O O Si O O Si O O O O O O O O O O O Si Si O Si O O O O Si Si O O Si O O Si Si O Si O Si Si O O O O Si Si O O O O O O O Si Si O O O Si Si Si O O Si O O O Si O O O Si O Hf Hf O Hf O O O Hf O O Hf O O O O O O Hf Hf Hf O O O O Hf O Hf Hf O O Hf Hf O O Hf O Hf Hf O Hf O Hf O Hf O O O O O Hf O O Hf O O O Hf O O O O O O O O O O O Hf O Hf O O Sr O O Tc Sr O Sr Tc Sr O O O O Sr Sr O O O O", "tags": "110110010111001001101111011001000100010100000111100100100011011010001010111222122112212221121211222211121221122221121111221122121121211221221112111111111111111111111", "positions_angstrom": [[4.366, -0.015, 11.436], [3.336, 6.756, 9.795], [6.627, 9.704, 5.451], [9.757, 0.961, 13.775], [5.881, 6.66, 12.268], [6.718, 4.893, 7.645], [4.509, 2.993, 8.358], [5.892, 2.919, 9.208], [7.6, 8.615, 7.743], [0.248, 0.72, 12.473], [4.857, 9.073, 12.183], [5.516, 1.073, 11.551], [5.556, 5.339, 5.308], [1.045, 4.351, 5.969], [4.152, 9.868, 9.924], [8.348, 3.036, 8.308], [1.243, 9.675, 5.582], [7.391, 4.621, 10.31], [8.814, 5.477, 10.47], [0.204, 8.68, 6.359], [7.448, 8.9, 12.608], [8.131, 8.756, 14.157], [2.869, 0.531, 11.857], [0.815, 7.567, 10.148], [4.457, 6.346, 7.428], [9.289, 9.933, 14.118], [1.992, 6.56, 10.758], [7.862, 9.688, 6.528], [9.864, 2.401, 6.272], [9.833, 4.301, 10.057], [4.021, 10.445, 8.468], [7.293, 3.114, 5.86], [2.915, 6.08, 5.335], [0.84, 3.702, 9.865], [3.371, 5.82, 8.49], [4.822, 3.277, 6.779], [7.117, 3.914, 8.889], [9.138, 9.157, 9.894], [1.555, 5.878, 6.224], [6.205, 8.136, 11.827], [3.652, 4.265, 8.908], [3.831, 10.454, 5.347], [1.917, 5.953, 7.806], [3.85, 1.557, 8.557], [6.113, 4.17, 6.306], [1.366, 0.871, 11.329], [6.685, 8.376, 10.248], [8.917, 6.032, 11.944], [7.039, 9.043, 15.258], [1.891, 1.73, 6.2], [5.171, 9.845, 7.486], [1.662, 4.979, 10.393], [8.015, 0.734, 7.017], [0.844, 2.901, 6.705], [8.966, 5.762, 13.592], [9.223, 9.119, 5.85], [2.683, 10.059, 7.632], [0.941, 3.118, 8.318], [0.268, 8.962, 9.578], [7.965, 8.164, 9.273], [2.395, 0.167, 6.146], [2.231, 6.847, 12.26], [8.815, 7.271, 14.186], [8.362, 2.306, 6.838], [0.977, 10.29, 10.157], [4.749, 7.971, 5.429], [0.517, 7.113, 5.967], [4.431, 6.442, 5.813], [8.599, 6.662, 9.356], [0.293, 8.938, 7.966], [1.216, 2.385, 10.738], [5.069, 9.499, 5.887], [10.605, 8.436, 16.202], [6.524, 3.197, 20.211], [8.888, 1.652, 18.663], [3.784, 10.327, 22.436], [4.902, 8.579, 22.724], [6.266, 1.576, 24.197], [2.326, 8.788, 20.013], [3.783, 6.832, 22.436], [4.899, 1.578, 22.722], [0.142, 6.646, 18.437], [7.65, 1.465, 20.356], [7.565, 10.321, 23.825], [3.784, 3.33, 22.434], [2.752, 3.416, 18.623], [9.034, 6.825, 22.436], [6.311, 3.322, 22.238], [8.709, 1.572, 24.247], [8.322, 2.123, 16.713], [9.433, 5.014, 18.471], [2.316, 10.326, 23.829], [1.264, 6.835, 20.042], [3.46, 5.08, 24.248], [4.912, 10.302, 18.523], [5.373, 5.082, 20.547], [8.709, 5.07, 24.246], [4.899, 5.08, 22.722], [8.714, 8.574, 24.253], [7.562, 3.321, 23.823], [4.034, 1.76, 18.729], [7.577, 10.585, 18.302], [3.947, 1.756, 16.744], [2.314, 3.328, 23.824], [3.914, 8.488, 18.887], [1.018, 5.078, 24.198], [9.036, 10.321, 22.436], [0.895, 10.31, 20.136], [8.136, 3.571, 19.176], [10.153, 8.573, 22.728], [10.149, 5.073, 22.723], [1.065, 10.317, 22.245], [7.564, 6.822, 23.825], [10.417, 1.63, 20.622], [6.481, 10.319, 20.026], [3.466, 8.58, 24.255], [1.26, 3.306, 20.089], [9.202, 4.764, 16.554], [5.317, 3.327, 18.639], [5.117, 1.585, 20.549], [6.312, 10.32, 22.241], [6.272, 8.574, 24.198], [3.937, 5.1, 18.957], [2.303, 1.211, 19.601], [6.268, 5.076, 24.196], [2.314, 6.828, 23.828], [2.166, 9.224, 14.511], [1.061, 3.322, 22.24], [7.961, 6.24, 19.041], [9.006, 3.48, 15.166], [6.312, 6.823, 22.24], [2.412, 6.83, 15.766], [1.062, 6.822, 22.242], [10.459, 4.974, 20.476], [10.593, 3.132, 18.44], [3.46, 1.579, 24.247], [9.033, 3.321, 22.432], [5.037, 8.593, 20.585], [1.022, 8.573, 24.204], [1.018, 1.578, 24.198], [10.382, 10.668, 18.404], [6.531, 6.961, 20.129], [7.543, 8.665, 20.162], [10.15, 1.572, 22.723], [10.184, 4.821, 14.008], [10.395, 8.534, 20.555], [3.908, 7.128, 13.725], [8.478, 1.85, 13.298], [5.237, 6.928, 18.587], [1.77, 8.398, 15.96], [6.027, 4.08, 12.567], [4.194, 4.769, 14.032], [1.371, 1.641, 16.884], [4.111, 3.534, 15.331], [9.002, 8.498, 18.235], [10.431, 1.823, 14.952], [7.716, 4.761, 14.041], [2.789, 6.763, 18.589], [5.576, 2.705, 14.648], [7.814, 0.554, 11.389], [6.355, 11.117, 16.271], [2.553, 2.948, 15.001], [2.514, 5.091, 20.416], [2.613, 9.298, 17.231], [4.22, 4.552, 16.701]]}, "run_times": ["melt and quench of 2 cells with the learned potential PET-MAD, 64 runs (165 atoms): 2,570 to 5,866 s each on 4 vCPUs (AMD EPYC, Intel Xeon).", "r²SCAN relaxation, 127 runs (165 atoms): 171 to 1,228 s each on 16 vCPUs (AMD EPYC, Intel Xeon).", "HSE06 single point, 4 runs (165 atoms): 699 to 2,235 s each on 16 vCPUs (AMD EPYC, Intel Xeon)."]}